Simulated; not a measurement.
{"formula": "BeTe", "space_group": "P6_3mc", "property": "point defect", "of": {"defect": "Sb on Te's site"}, "method": {"name": "r²SCAN supercell at one k-point, searched from several starting structures in PBEsol, corrected for its size, and set against HSE06's band edges", "program": "VASP 6.6.1, with our DFT code for the band edges and the permittivity, and pydefect 0.10.1 for the correction", "known_error": "Twenty-four acceptors' levels were 0.26 eV from measured ones on average, and mostly too deep; formation energies were 0.5 eV off for Schottky and Frenkel pairs, nearly all in halides, and a like calculation of neutral oxygen vacancies was 0.8 eV off."}, "notes": ["Charges from +3 to −1 were calculated, in a supercell of 48 atoms whose images lie 10.3 Å apart. There, at one mean-value k-point, away from Γ, VASP relaxed 16 defect structures with PBEsol, and then, with r²SCAN, the best at each charge that the defect held. A relaxation stops, often at its first step in the second functional, once it is predicted to gain under 4 meV more in the first or 8 meV in the second, and that gain is counted. One that runs out of steps may have up to 50 meV left. The size correction (after Kumagai and Oba) uses a static permittivity of 7.9 to 8.3 by axis.", "The remaining notes are on the crystal's structure and ground state.", "The gap in r²SCAN is typically 20 to 30% too narrow, by our tests.", "With spin–orbit coupling a gap in r²SCAN is usually too narrow, so it needn't be nearer the real one than the gap without."], "caution": "Some of these results are doubtful; see the notes after them.", "values": {"host_band_gap_eV": 2.92, "stable_charges": [0, -1], "transition_levels": [{"charges": "0/-1", "above_valence_band_eV": 0.24, "below_conduction_band_eV": 2.68, "kind": "probably a shallow acceptor"}], "formation_energy_with_fermi_level_at_valence_band_top_eV": {"0": 1.41, "-1": 1.65}, "formation_energy_with_fermi_level_in_mid_gap_eV": 0.19, "growth_for_these_energies": {"favours_the_defect": "most", "chemical_potentials_from_elements_at_0_K_eV": {"Sb": -0.01, "Te": -0.92}, "in_equilibrium_with": ["elemental Be", "solid BeSb₂ (structure by analogy)"]}, "unpaired_electrons": {"0": 1, "-1": 0}}, "structure": {"cell": {"a": 3.987, "c": 6.582}, "sites": [["Be", "2b", "1/3", "2/3", 0], ["Te", "2b", "1/3", "2/3", 0.3736]], "relaxed_in": "r²SCAN", "starting_structure": "a calculated one from the Materials Project"}, "ground_state": {"method": "r²SCAN", "program": "our DFT code", "energy_above_hull_meV_per_atom": 6, "magnetic_order": "none"}, "notes_on_the_results": {"notes": ["Aligned by the mean electrostatic potential, HSE06's valence-band top lies 0.28 eV below r²SCAN's, and its conduction-band bottom 0.07 eV above r²SCAN's, whose gap is 2.57 eV with the supercell's settings. These values leave out spin–orbit coupling, which narrows the ground state's gap by 0.29 eV. Unless it is said below, a deep level stays put while those edges move, so its depth changes by that edge's shift.", "At a charge of 0 the hole has a wide orbital made of the band's own states, so that hole's energy is counted from the valence-band top, and moves with it from r²SCAN to HSE06.", "At a charge of −1, it has 4 Be at 2.40 Å, where Te had 4 Be at 2.45 Å. At a charge of 0, with one unpaired electron, it has 4 Be at 2.40 to 2.51 Å, where Te had 4 Be at 2.45 Å.", "The following capture's numbers are only for information, and aren't settled, since a carrier has a wide orbital, which so small a cell confines. At a charge of 0 the defect can capture an electron from the conduction-band bottom, which frees 2.68 eV. The atoms then move, by 1.1 amu^½ Å in mass-weighted distance, and give 0.15 eV to phonons, so the emission peaks at 2.53 eV. Of that relaxation, 0.04 eV is the correction for the cell's size, mostly for the ions' polarisation beyond it. The motion and its forces are only those within the cell. By the forces that set off that motion, the phonons' mean energy is 53 meV, and so the Huang–Rhys factor is 2.8. That makes the band 0.21 eV wide at half its height in the cold, and 0.24 eV at 300 K. The two states' parabolas cross 10.9 eV up, which is the classical barrier to capture without light. Any error in HSE06's gap passes into these energies.", "With the Fermi level at the valence-band top, the formation energy is 3.48 eV at a charge of +3, 2.39 eV at +2 and 1.65 eV at +1. By these runs those charges are never stable, and in a larger cell the defect may not keep them.", "With the Fermi level less than 1.27 eV below the conduction-band bottom its energy is below zero, so it would form until it had pushed the Fermi level back.", "The level (0/−1) is probably shallow, since nearly all of its depth is the correction for the cell's size. Only the nearest neighbours are listed, so longer bonds may be left out. HSE06 often makes so wide a gap too narrow, by a few tenths of an eV or, in the widest, by over 2 eV, so levels may lie further from one edge or both than is given, and one just inside the true gap may be missed. The edges' error also passes into the formation energies of charged states, and of those with a shallow or localised carrier.", "The remaining notes are on the crystal's structure and ground state.", "The crystal lies 6 meV per atom above another structure of this formula, one from the Materials Project in space group F-43m."]}, "run_times": {"this_property": ["Our DFT code, r²SCAN single point (4 atoms, 144 k-points): 3 s on 4 vCPUs (AMD EPYC).", "Our DFT code, HSE06 single point (4 atoms, 144 k-points): 9 s on 16 vCPUs (AMD EPYC).", "Our DFT code, r²SCAN single point with band energies (4 atoms, 320 k-points, bands at 4 k-points): 8 s on 4 vCPUs (AMD EPYC).", "Our DFT code, r²SCAN DFPT Γ-point phonons, permittivity and Born charges with their ground state (4 atoms, 144 k-points, 600-point k-mesh for the density and further k-points of its own for the field's response): 31 s on 4 vCPUs (AMD EPYC).", "pydefect, finite-size charge corrections, 22 runs: 2 to 3 s each on 4 vCPUs (AMD EPYC), summing to 52 s.", "Its runs, timed or not, include those on the perfect crystal, and any on an element, but not those behind its hull of competing phases."]}}